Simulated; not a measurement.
{"material": "amorphous Ge₈In₅Se₈₇", "family": "infrared chalcogenide glasses", "design": {"base": "Se", "second": "Ge", "second_percent": 8, "third": "In", "third_percent": 5, "fourth": null, "fourth_percent": 0}, "nominal_atomic_percent": {"Ge": 8.0, "In": 5.0, "Se": 87.0}, "method": "One cell of this glass, which learned potentials quenched from the melt and DFT then relaxed. One cell's values scatter about the glass's. The melts were cooled under a load, which was chosen to bring six trial glasses near their measured densities. So fast a quench leaves more disorder than a real glass has, and the composition may really crystallise or unmix. VASP then calculated the cells in r²SCAN+rVV10 at one k-point, without spin. A cell counts as relaxed if no force is over 0.15 eV/Å. A learned potential proposes how the ions follow a strain or a field, and directions in which it slides are pinned. That can leave one cell's modulus a fifth too high. The moduli are Voigt's averages, an upper bound. Neighbours are counted within 0.4 Å of the sum of their covalent radii but not across four-membered rings, and their means are over the atoms. The mean bond length averages each kind of bond's median. The formation energy is from the elements' crystals and molecules, whose runs had their own cutoff and k-meshes, with no correction. The electrons' responses are plain r²SCAN's. The spectrum is of independent electrons on a finer mesh, with the empty bands raised by HSE06's shift. Tauc's line is fitted where α is 100,000 to 400,000 per cm. The index is at 1550 nm, from that spectrum alone. The index leaves out the defects' absorption, below the Tauc gap or under 0.25 eV in r²SCAN. A nearly gapless cell's index can be a fifth from the others'.", "check_against_measurements": {"summary": "Against measurements on chalcogenide films and glasses, this method's mean error, and its root-mean-square error in a change, were: density 3% low and 4% (32 cases, and 1 with no value); Young's modulus 14% low and 20% (32 cases); index 7% high and 11% (18 cases); dielectric constant κ 4% high and 24% (8 cases, and 2 with no value); Tauc gap 22% low and 29% (27 cases). Over amorphous materials of all sorts, they were 1% high and 2% for 50 bond lengths, and 1% high and 13% for 53 coordination numbers. Between like materials the Tauc gap did no better than predicting no change. There were too few cases to judge dielectric constant κ. No formation energy or thermal conductivity was compared.", "properties": {"density": {"bar": "met", "least_change_taken_as_resolved": "10%"}, "Young's modulus": {"bar": "missed, with an error in a change of 20%, against a bar of 13% and 44% for predicting no change", "least_change_taken_as_resolved": "22%"}, "refractive index": {"bar": "missed, with an error in a change of 11%, against a bar of 3.5% and 22% for predicting no change", "least_change_taken_as_resolved": "13%"}, "mean bond length": {"bar": "missed, with an error in a change of 2.7% among films, against a bar of 2% and 22% for predicting no change", "least_change_taken_as_resolved": "4%"}, "mean coordination number": {"bar": "missed, with an error in a change of 13% (15% among films), against a bar of 10% and 69% for predicting no change", "least_change_taken_as_resolved": "17%"}}, "failed": {"Tauc gap, between like materials": "an error in a change of 29%, against a bar of 9% and 24% for predicting no change"}}, "atoms_in_the_cell": {"Ge": 8, "In": 6, "Se": 88}, "density_g_per_cm3": 4.389, "youngs_modulus_gpa": 14.88, "mean_coordination": 2.314, "mean_bond_length_angstrom": 2.422, "formation_energy_ev_per_atom": -0.068, "refractive_index": 2.648, "tauc_gap_ev": 1.391, "bulk_modulus_gpa": 11.556, "shear_modulus_gpa": 5.788, "hse06_gap_between_levels_at_gamma_ev": 0.318, "failures": ["It gave no response to a field. Its gap in r²SCAN is under 0.25 eV, which is too narrow for a finite field."], "structure_from_the_learned_potential": {"cubic_cell_side_angstrom": 14.598, "positions_angstrom": {"Ge": [[2.858, 0.044, 11.91], [5.634, 13.589, 2.713], [0.333, 2.13, 13.506], [13.812, 13.95, 8.24], [13.872, 2.589, 2.185], [2.349, 8.671, 9.9], [6.811, 2.438, 10.62], [5.406, 9.498, 11.19]], "In": [[10.942, 14.466, 5.736], [7.142, 6.664, 12.531], [12.463, 9.473, 3.062], [12.25, 11.302, 6.826], [8.784, 10.729, 4.057], [10.809, 7.608, 5.57]], "Se": [[4.944, 5.278, 12.885], [12.632, 2.656, 13.457], [0.449, 4.176, 7.339], [7.456, 0.15, 10.3], [4.94, 14.006, 6.244], [7.963, 14.507, 8.063], [1.719, 4.002, 12.977], [13.007, 2.91, 7.37], [5.026, 4.405, 0.442], [13.951, 8.177, 1.369], [9.263, 13.954, 12.837], [1.096, 11.128, 7.669], [9.864, 12.067, 6.049], [4.038, 7.35, 6.922], [3.812, 4.951, 3.688], [5.49, 14.384, 14.039], [1.073, 1.521, 1.073], [9.067, 7.911, 7.425], [6.286, 0.838, 1.367], [2.188, 8.048, 12.207], [7.266, 2.681, 12.97], [10.387, 9.345, 8.739], [1.398, 11.012, 0.976], [9.419, 1.753, 13.062], [4.099, 9.093, 13.158], [6.605, 11.4, 12.002], [6.823, 13.744, 4.797], [2.573, 8.859, 5.849], [12.726, 13.535, 13.246], [0.26, 12.056, 2.75], [4.504, 2.733, 9.997], [12.352, 12.393, 9.192], [5.481, 7.906, 2.581], [8.737, 3.225, 5.939], [14.371, 6.286, 11.084], [10.662, 1.259, 3.615], [12.727, 4.114, 0.735], [3.897, 1.478, 13.471], [12.996, 5.692, 3.5], [9.786, 5.301, 1.279], [13.23, 6.489, 9.07], [7.701, 6.484, 1.087], [6.329, 11.687, 1.482], [6.36, 8.041, 4.803], [13.06, 9.099, 5.675], [8.442, 3.644, 2.251], [3.082, 12.603, 0.247], [7.943, 8.37, 14.326], [6.568, 7.747, 10.246], [11.343, 5.165, 9.393], [11.076, 9.07, 13.551], [3.277, 13.631, 3.164], [0.517, 0.432, 11.865], [9.993, 8.553, 3.231], [1.971, 8.095, 3.715], [12.371, 10.007, 11.803], [7.59, 4.544, 4.225], [3.516, 12.485, 5.211], [8.831, 10.84, 11.611], [2.98, 5.026, 1.515], [3.598, 9.274, 2.472], [10.534, 6.649, 11.087], [3.957, 10.356, 9.522], [6.524, 10.31, 5.203], [12.667, 0.618, 2.574], [7.872, 4.158, 9.375], [9.98, 1.124, 7.833], [12.341, 7.33, 14.444], [1.121, 4.295, 10.749], [4.179, 2.699, 4.19], [9.168, 5.033, 12.107], [13.481, 13.666, 5.879], [0.055, 4.071, 3.89], [9.024, 11.165, 9.254], [1.99, 2.465, 7.142], [3.178, 12.334, 12.465], [11.424, 5.129, 5.2], [1.485, 13.252, 8.576], [6.862, 3.327, 7.321], [13.466, 1.521, 9.192], [8.539, 12.317, 2.021], [2.726, 6.602, 8.726], [10.724, 13.207, 14.489], [2.111, 1.813, 4.881], [3.769, 0.548, 9.721], [12.534, 11.958, 2.385], [13.719, 11.426, 13.104], [0.268, 9.745, 9.372]]}}, "structure_relaxed_by_dft": {"cubic_cell_side_angstrom": 14.596, "positions_angstrom": {"Ge": [[2.867, 0.057, 11.853], [5.615, 13.536, 2.652], [0.347, 2.173, 13.453], [13.787, 13.994, 8.183], [13.81, 2.665, 2.112], [2.325, 8.689, 9.926], [6.932, 2.361, 10.77], [5.413, 9.48, 11.205]], "In": [[10.911, 14.528, 5.757], [7.352, 6.685, 12.398], [12.42, 9.514, 3.081], [12.158, 11.31, 6.851], [8.738, 10.687, 4.057], [10.82, 7.568, 5.595]], "Se": [[5.09, 5.315, 12.748], [12.646, 2.693, 13.359], [0.464, 4.161, 7.339], [7.513, 0.083, 10.326], [4.852, 13.988, 6.15], [7.826, 0.121, 8.024], [1.733, 4.062, 12.985], [12.942, 3.011, 7.253], [5.357, 4.47, 0.278], [13.889, 8.313, 1.274], [9.343, 13.902, 12.84], [1.086, 11.172, 7.659], [9.788, 12.121, 6.044], [3.857, 7.48, 6.847], [4.059, 4.79, 3.575], [5.559, 14.328, 13.937], [0.978, 1.475, 1.034], [9.117, 7.791, 7.509], [6.409, 0.72, 1.282], [2.186, 8.025, 12.229], [7.382, 2.619, 13.136], [10.386, 9.37, 8.736], [1.266, 11.052, 0.899], [9.513, 1.67, 13.297], [4.12, 9.062, 13.158], [6.597, 11.395, 12.024], [6.774, 13.746, 4.758], [2.261, 8.837, 5.75], [12.831, 13.471, 13.354], [0.228, 12.078, 2.766], [4.649, 2.778, 10.118], [12.373, 12.427, 9.208], [5.286, 7.858, 2.628], [9.061, 3.229, 6.155], [14.445, 6.258, 11.03], [10.561, 1.399, 3.669], [12.727, 4.188, 0.602], [3.892, 1.404, 13.509], [13.105, 5.802, 3.452], [9.426, 4.947, 1.17], [13.255, 6.446, 9.033], [7.604, 6.533, 1.285], [6.231, 11.542, 1.536], [6.205, 7.995, 4.817], [13.039, 9.113, 5.698], [8.013, 3.673, 2.585], [3.024, 12.532, 0.143], [7.755, 8.311, 14.417], [6.703, 7.825, 10.186], [11.389, 5.079, 9.422], [10.964, 9.096, 13.511], [3.252, 13.63, 3.053], [0.55, 0.539, 11.754], [9.979, 8.487, 3.235], [1.744, 7.998, 3.623], [12.251, 10.039, 11.761], [7.792, 4.733, 4.638], [3.472, 12.447, 5.088], [8.82, 10.864, 11.566], [3.275, 4.92, 1.375], [3.363, 9.178, 2.38], [10.668, 6.602, 11.139], [3.981, 10.323, 9.516], [6.509, 10.238, 5.283], [12.529, 0.738, 2.54], [8.137, 4.128, 9.668], [10.017, 1.063, 7.992], [12.256, 7.384, 14.439], [1.189, 4.265, 10.729], [4.213, 2.537, 4.182], [9.443, 5.093, 12.457], [13.441, 13.682, 5.838], [0.134, 4.126, 3.763], [9.042, 11.23, 9.215], [1.901, 2.347, 7.092], [3.136, 12.322, 12.367], [11.553, 5.112, 5.134], [1.481, 13.317, 8.549], [7.192, 3.813, 7.514], [13.217, 1.562, 9.07], [8.501, 12.062, 1.868], [2.677, 6.649, 8.704], [10.776, 13.107, 14.496], [2.081, 1.762, 4.818], [3.857, 0.623, 9.71], [12.48, 12.043, 2.54], [13.705, 11.318, 13.104], [0.272, 9.805, 9.389]]}}, "run_times": ["melt and quench on a learned NEP in LAMMPS, and an anneal on PET-MAD-S 1.6, 6 runs (97 to 103 atoms): 641 to 1,100 s each on 4 vCPUs (AMD EPYC, Intel Xeon).", "r²SCAN+rVV10 relaxation in VASP, 6 runs (97 to 103 atoms): 801 to 2,642 s each on 16 vCPUs (AMD EPYC).", "r²SCAN response to a field in VASP, 3 runs (97 to 102 atoms): 1,431 to 3,321 s each on 16 vCPUs (AMD EPYC, Intel Xeon).", "r²SCAN+rVV10 force constants in VASP, 3 runs (97 to 102 atoms): 433 to 853 s each on 16 vCPUs (AMD EPYC, Intel Xeon).", "r²SCAN+rVV10 elastic constants in VASP, 5 runs (97 to 102 atoms): 690 to 1,721 s each on 16 vCPUs (AMD EPYC, Intel Xeon).", "HSE06 levels in VASP, 4 runs (97 to 102 atoms): 213 to 266 s each on 16 vCPUs (AMD EPYC, Intel Xeon).", "r²SCAN optical spectrum in VASP, 4 runs (97 to 102 atoms): 464 to 850 s each on 16 vCPUs (AMD EPYC).", "r²SCAN response to a field in VASP, with no result: 69 s on 16 vCPUs (Intel Xeon).", "r²SCAN+rVV10 elastic constants in VASP, with no result: 1,010 s on 16 vCPUs (AMD EPYC)."]}